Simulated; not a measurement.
{"formula": "MgCdS2", "space_group": "P-4m2", "property": "Seebeck coefficient against doping and temperature", "of": {"carriers": "holes"}, "method": {"name": "Boltzmann equation at a constant relaxation time, on HSE06's bands with spin–orbit coupling, as our own script fitted them to its levels and r²SCAN's", "program": "The DFT code and BoltzTraP2 26.3.1"}, "notes": ["BoltzTraP2 interpolated the bands from 215 k-points that symmetry leaves distinct, and misses further points near the edges by about 1 meV.", "Each mass is that of one parabolic band with as many holes and the same conductivity or Seebeck coefficient.", "The values without an axis are for grains of all orientations side by side.", "While one sign of carrier conducts, the coefficient depends on how the relaxation time changes with energy, and not on its length. The second set of values has scattering in proportion to the density of states, which in doped crystals missed measurements by more, nearly always falling short, and sometimes had the wrong sign.", "Doping only moves the Fermi level in the static crystal's bands, which is crude at 10²¹ per cm³. Phonon drag and polarons are left out, and whether the crystal can be so doped or so heated isn't calculated.", "The remaining notes are on the crystal's structure and ground state.", "The gap in r²SCAN is typically 20 to 30% too narrow, by our tests."], "caution": "Some of these results are doubtful; see the notes after them.", "values": {"net_doping_per_cm3": [1e+18, 1e+19, 1e+20, 1e+21], "seebeck_coefficient_microvolt_per_K": {"300 K": [588, 393, 214, 90], "600 K": [717, 519, 326, 159], "900 K": [784, 586, 390, 206]}, "seebeck_coefficient_with_scattering_by_density_of_states_microvolt_per_K": {"300 K": [469, 278, 125, 45], "600 K": [612, 415, 229, 92], "900 K": [690, 492, 299, 134]}, "seebeck_coefficient_by_axis_microvolt_per_K": {"a": {"300 K": [587, 391, 212, 89], "600 K": [716, 518, 325, 160], "900 K": [787, 589, 393, 211]}, "c": {"300 K": [593, 398, 219, 94], "600 K": [720, 522, 329, 156], "900 K": [777, 579, 382, 194]}}, "conductivity_over_relaxation_time_1e18_per_ohm_m_s": {"300 K": [0.024, 0.24, 2.3, 21], "600 K": [0.022, 0.22, 2.2, 21], "900 K": [0.021, 0.21, 2.1, 20]}, "conductivity_over_relaxation_time_by_axis_1e18_per_ohm_m_s": {"a": {"300 K": [0.026, 0.26, 2.5, 22], "600 K": [0.023, 0.23, 2.3, 22], "900 K": [0.022, 0.22, 2.2, 21]}, "c": {"300 K": [0.02, 0.2, 1.9, 19], "600 K": [0.019, 0.19, 1.9, 19], "900 K": [0.018, 0.18, 1.8, 17]}}, "fermi_level_below_the_valence_band_top_eV": {"300 K": [-0.1, -0.04, 0.03, 0.15], "600 K": [-0.27, -0.15, -0.03, 0.13], "900 K": [-0.48, -0.3, -0.12, 0.09]}, "conductivity_mass_in_electron_masses": {"300 K": [1.2, 1.2, 1.2, 1.3], "600 K": [1.3, 1.3, 1.3, 1.4], "900 K": [1.4, 1.4, 1.4, 1.4]}, "seebeck_mass_in_electron_masses": {"300 K": [2.1, 2.1, 2.3, 3.2], "600 K": [2.8, 2.8, 2.9, 3.3], "900 K": [3.2, 3.2, 3.2, 3.4]}, "highest_power_factor_over_relaxation_time_1e10_W_per_m_K2_s": {"300 K": 17, "600 K": 53, "900 K": 84}, "doping_at_that_power_factor_per_cm3": {"300 K": 1e+21, "600 K": 1e+21, "900 K": 1e+21}, "seebeck_coefficient_at_that_power_factor_microvolt_per_K": {"300 K": 90, "600 K": 159, "900 K": 206}, "with_a_coefficient_of_at_least_100_microvolt_per_K": {"highest_power_factor_over_relaxation_time_1e10_W_per_m_K2_s": {"300 K": 17}, "doping_at_that_power_factor_per_cm3": {"300 K": 8e+20}, "seebeck_coefficient_at_that_power_factor_microvolt_per_K": {"300 K": 101}}, "gap_of_these_bands_eV": 3.12}, "structure": {"cell": {"a": 4.087, "c": 5.743}, "sites": [["Mg", "1a", 0, 0, 0], ["Cd", "1c", 0.5, 0.5, 0.5], ["S", "2g", 0, 0.5, 0.2367]], "relaxed_in": "r²SCAN", "starting_structure": "a calculated one from the Alexandria database"}, "ground_state": {"method": "r²SCAN", "program": "dft", "energy_above_hull_meV_per_atom": 17, "magnetic_order": "none"}, "notes_on_the_results": {"notes": ["The bands are r²SCAN's, corrected by a fit to HSE06's own levels at 63 k-points. Near the edges the fit misses a point that is left out of it by about 2 meV, on average.", "The bands have a gap of 3.12 eV, against a gap of 2.61 eV in r²SCAN with spin–orbit coupling.", "Within 0.3 eV of their top, the valence bands have maxima at Γ (one valley), at Γ (one valley, 0.04 eV lower) and at Γ (one valley, 0.18 eV lower).", "The highest power factor is sought among the dopings of 10¹⁷ to 10²¹ per cm³ that give the coefficient the carriers' own sign, and leave the Fermi level within 0.5 eV of the gap. At 300, 600 and 900 K it is still rising at one of those limits. At 300 K its coefficient is under 100 μV/K in size, so the carriers' own conduction of heat would leave a poor thermoelectric.", "The remaining notes are on the crystal's structure and ground state.", "Learned potentials relaxed some other structures of this formula and put them higher, and DFT didn't calculate them, so one may still be lower."], "on_the_method": {"known_error": "In our only tests with gaps over 1 eV in r²SCAN, on three oxides and TiCoSb, whose gaps reach 2.2 eV, it fell short of all 14 measured coefficients, typically by a third."}}, "run_times": {"this_property": ["r²SCAN+SOC single point with band energies, 3 runs (4 atoms, 96 k-points): from 12 s (bands at 15 k-points) to 22 s (bands at 75 k-points) on 4 vCPUs (AMD EPYC), summing to 52 s.", "r²SCAN+SOC single point with band energies (4 atoms, 96 k-points, bands at 118 k-points): 13 s on 16 vCPUs (AMD EPYC).", "Gaussian-process model of a hybrid's correction to the bands, 3 runs: 1 to 2 s each on 4 vCPUs (AMD EPYC), summing to 5 s.", "HSE06+SOC single point with band energies, 2 runs (4 atoms, 64 k-points, light settings): 53 s (bands at 20 k-points) and 70 s (bands at 28 k-points) on 16 vCPUs (AMD EPYC).", "BoltzTraP2, band interpolation and Boltzmann transport (4 atoms, 10 bands, 215 irreducible k-points): 8 s on 4 vCPUs (AMD EPYC).", "BoltzTraP2, band interpolation and search for valleys (4 atoms, 10 bands, 215 irreducible k-points): 4 s on 4 vCPUs (AMD EPYC).", "Together these used 41 vCPU-minutes."]}}